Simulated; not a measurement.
{"formula": "NaYbSe2", "space_group": "P6_3/mmc", "property": "plasma frequency and Fermi velocity", "method": {"name": "r²SCAN+rVV10", "program": "The DFT code and BoltzTraP2 26.3.1", "known_error": "In our tests on 28 metals, its plasma frequencies missed the measured ones by 13% in the median and were mostly too high, most of all in the magnets Fe and FeSn, at 1.7 and 2.6 times the measured."}, "notes": ["BoltzTraP2 interpolated the bands from 255 irreducible k-points. The sums over the Fermi surface are at 300 K, without spin–orbit coupling, averaged over magnetic domains. The plasma frequency is Drude's, unscreened. All electrons are taken to have one mean free path λ, which isn't calculated. Correlations that make electrons heavier are left out.", "These are the figures of the magnetic order that is given, and can change much with that order.", "The remaining notes are on the crystal's structure and ground state.", "r²SCAN binds trivalent Yb too weakly, by about 0.6 eV for each Yb atom beyond its usual error, and divalent YbCl₂ by 0.4, in our tests against measurement. It also puts Yb's filled 4f levels too high, which narrows the gap of a compound of divalent Yb or closes it.", "r²SCAN+rVV10 can give a metal moments that are too large, or that the real one lacks, and can choose the wrong order."], "caution": "The crystal's structure or ground state is in some doubt; see the notes after the results.", "structure": {"cell": {"a": 4.09, "c": 13.778}, "sites": [["Na", "2c", "1/3", "2/3", 0.25], ["Yb", "2a", 0, 0, 0], ["Se", "4f", "1/3", "2/3", 0.6128]], "relaxed_in": "r²SCAN+rVV10", "starting_structure": "a guess, made by putting other elements into another crystal's structure, and relaxing or resizing it with learned potentials"}, "values": {"plasma_frequency_eV": 1.33, "rms_fermi_velocity_1e5_m_per_s": 1.42, "resistivity_times_mean_free_path_1e-16_ohm_m2": 58.2, "lowest_plasma_frequency_eV": 0.59, "highest_plasma_frequency_eV": 1.58, "resistivity_times_mean_free_path_along_best_axis_1e-16_ohm_m2": 43.5, "resistivity_times_mean_free_path_along_worst_axis_1e-16_ohm_m2": 177}, "ground_state": {"method": "r²SCAN+rVV10", "program": "dft", "energy_above_hull_meV_per_atom": 32, "magnetic_order": "antiferromagnetic"}, "notes_on_the_results": {"notes": ["The plasma frequency is 1.58 eV in the ab plane and 0.59 along c, with a root mean square of 1.33. On their own k-mesh, these sums have 0.84 states per eV and atom at the Fermi level.", "The resistivity times λ is 43.5 × 10⁻¹⁶ Ω m² in the ab plane and 177 along c, with a harmonic mean of 58.2.", "The remaining notes are on the crystal's structure and ground state.", "Another structure of this formula, a measured one (COD 8100306) in space group R-3m, lies 21 meV per atom below the crystal.", "With an open 4f shell on Yb, the crystal may really have a gap: in our tests r²SCAN left none in NaYbS₂, to which HSE06 gave 2.2 eV."]}, "run_times": {"this_property": ["r²SCAN+rVV10 single point with band energies, 5 runs (16 atoms, 288 k-points, spin-polarised): from 70 s (bands at 48 k-points) to 2.6 min (bands at 320 k-points) on 16 vCPUs (Intel Xeon), summing to 9.0 min.", "BoltzTraP2, band interpolation and Boltzmann transport, 3 runs (16 atoms, 16 bands): from 2 s (255 irreducible k-points) to 4 s (104 irreducible k-points) on 4 vCPUs (AMD EPYC), summing to 9 s.", "Together these used 2.4 vCPU-hours."]}}